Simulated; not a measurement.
{"formula": "Ce7Ni3", "space_group": "P6_3mc", "property": "a calculation that gave no result", "of": "relaxed structure and ground state", "method": {"name": "r²SCANh", "program": "dft", "in_general": "The crystal is relaxed with density functional theory in a plane-wave PAW code, using r²SCANh, a hybrid of r²SCAN with a tenth of exact exchange, with spin. DFT starts from a learned potential's guess (PET-MAD or PET-OMat) where that lies near the starting structure, and from the starting structure too where the guess goes far. A few collinear magnetic orders are tried wherever a moment survives, and the relaxation keeps the starting symmetry unless such an order lowers it. All this is at 0 K, for perfectly ordered crystals, without zero-point energy, spin–orbit coupling, a Hubbard U or long-range dispersion forces. Here r²SCAN relaxes each crystal first and searches its magnetic orders. r²SCANh then relaxes it again on a coarser k-mesh, and its energy is corrected to the usual mesh by the change that r²SCAN shows between the two. That leaves an error of about 2 meV per atom in an insulator, and up to 20 in a metal. Where both functionals give a crystal no moments and a gap of over 0.15 eV, and r²SCAN shows that the coarser mesh displaces its structure, that is corrected in the same way."}, "notes": ["Its times may leave out other runs that it had begun."], "structure": {"relaxed_in": null, "starting_structure": "a measured one from the Crystallography Open Database", "before_relaxation": {"space_group": "P6_3mc", "cell": {"a": 9.92, "c": 6.33}, "sites": [["Ce", "2b", "1/3", "2/3", 0], ["Ce", "6c", 0.125, 0.875, 0.2112], ["Ce", "6c", 0.4609, 0.5391, 0.5123], ["Ni", "6c", 0.1882, 0.8118, 0.7608]]}}, "notes_on_the_results": {"notes": ["The electrons did not reach self-consistency."]}, "run_times": {"this_calculation": ["r²SCAN single point, with its SCF unconverged, 2 runs (20 atoms, 36 k-points, spin-polarised): 12 to 13 min each on 4 vCPUs (AMD EPYC).", "r²SCAN single point, with its SCF unconverged, 22 runs (20 atoms, 96 k-points, spin-polarised, light settings): 6.4 to 36 min each on 16 vCPUs, summing to 5.0 h.", "r²SCAN single point, 54 runs (spin-polarised): from 2.5 min to 63 min (both of those: 20 atoms, 96 k-points, light settings) on 16 vCPUs, summing to 17 h.", "r²SCAN single point (20 atoms, 96 k-points, light settings): 2.2 min on 4 vCPUs (AMD EPYC).", "r²SCAN single point, 24 runs (20 atoms, 96 k-points, spin-polarised, light settings): 11 to 82 min each on 32 vCPUs, summing to 11 h.", "r²SCAN relaxation, 4 runs (20 atoms, spin-polarised): from 23 min (45 k-points, 5 steps) to 67 min (96 k-points, 5 steps) on 16 vCPUs, summing to 2.3 h.", "r²SCAN relaxation, 3 runs (20 atoms, spin-polarised): from 44 min (96 k-points, 5 steps) to 2.0 h (175 k-points, 11 steps) on 32 vCPUs (AMD EPYC), summing to 4.4 h.", "r²SCAN relaxation, with its SCF unconverged, 5 runs (20 atoms, spin-polarised): from 5.7 min (45 k-points) to 14 min (96 k-points) on 16 vCPUs, summing to 49 min.", "r²SCAN single point, stopped by an error (20 atoms, 96 k-points, spin-polarised, light settings): 9.1 min on 16 vCPUs (AMD EPYC).", "r²SCANh single point, with its SCF unconverged, 6 runs (20 atoms, 36 k-points, spin-polarised): 3.6 to 31 min each on 32 vCPUs, summing to 88 min.", "PBEsol+U single point, with its SCF unconverged, 11 runs (20 atoms, 12 k-points, spin-polarised): 8.0 to 19 min each on 4 vCPUs (AMD EPYC), summing to 2.4 h.", "PBEsol+U single point, with its SCF unconverged, 3 runs (20 atoms, 12 k-points, spin-polarised): 31 to 54 min each on 16 vCPUs, summing to 1.9 h.", "PBEsol+U single point, 2 runs (20 atoms, 12 k-points, spin-polarised): 11 to 37 min each on 16 vCPUs (Intel Xeon).", "PBEsol+U single point, 3 runs (20 atoms, 12 k-points, spin-polarised): 57 s to 16 min each on 4 vCPUs (AMD EPYC), summing to 18 min.", "PBEsol+U search for the lowest filling of the orbitals (20 atoms, 12 k-points, spin-polarised, light settings): 8.1 min on 16 vCPUs (AMD EPYC).", "PBEsol+U search for the lowest filling of the orbitals (20 atoms, 12 k-points, spin-polarised, light settings): 40 min on 4 vCPUs (AMD EPYC).", "r²SCANh single point (20 atoms, 36 k-points, spin-polarised): 1.9 h on 32 vCPUs (Intel Xeon).", "Together these used 1064 vCPU-hours."]}}